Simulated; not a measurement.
{"formula": "Sc2HfAl9", "space_group": "P4/mmm", "property": "optical response and colour of a metal", "method": {"name": "r²SCAN", "program": "dft", "known_error": "In our tests on 21 metals, its reflectance near 633 nm missed the measured one by 4 percentage points in the median, but by 19 to 28 in copper, TiN and AuAl₂, and in an earlier test by 38 in VN."}, "notes": ["The spectrum is that of independent particles, without local fields or spin–orbit coupling. The free electrons' damping isn't calculated, but taken as 0.1 eV. The transitions between bands are smeared by 0.1 eV, and their lifetimes, which would smooth peaks and dips, are left out.", "A reflectance is a flat surface's at normal incidence, and the colour is that of its mirror reflection in daylight. They and ε are means over polarisations. The film is free-standing and has that mean ε, and the sunlight is AM1.5G. The sphere is far smaller than the wavelength, and a value for a range is a mean over photon energy.", "The lowest plasmon is taken as the first energy at which ε₁ rises through zero with an ε₂ under 2, or under 5 if that zero is sharp. The strongest peak of energy loss can lie far higher. Over 8 eV ε₁ often grazes zero, so the plasmon can be many eV wide, and another zero could have counted. Its energy hasn't been tested against measurement."], "values": {"unscreened_plasma_energy_of_free_electrons_eV": 5.56, "least_unscreened_plasma_energy_over_polarisations_eV": 5.5, "polarisation_of_plasmon_and_onset": "none, as they are those of the mean ε", "lowest_plasmon_eV": 15.92, "interband_onset_eV": null, "reflectance_percent": {"450 nm": 58, "550 nm": 58, "633 nm": 54, "650 nm": 53}, "permittivity_at_633_nm": {"ε1": 8.7, "ε2": 26}, "interband_ε2": {"0.5 eV": 42, "0.75 eV": 31, "1 eV": 21, "1.25 eV": 17, "1.5 eV": 17, "2 eV": 26, "3 eV": 20, "5 eV": 12}, "colour_CIELAB": {"L*": 80, "a*": -3, "b*": -1, "C*": 3}, "sunlight_absorbed_by_an_opaque_piece_percent": 40, "daylight_through_a_10_nm_film_percent": 15, "width_of_hyperbolic_range_eV": 0.0, "absorption_of_a_small_sphere_in_water_um2_per_um3": {"400 to 700 nm": 10, "700 to 1350 nm": 6.3}, "mean_interband_ε2_from_800_to_2500_nm": 24}, "structure": {"cell": {"a": 4.08, "c": 12.206}, "sites": [["Sc", "2g", 0, 0, 0.3325], ["Hf", "1a", 0, 0, 0], ["Al", "1c", 0.5, 0.5, 0], ["Al", "2e", 0, 0.5, 0.5], ["Al", "2h", 0.5, 0.5, 0.3329], ["Al", "4i", 0, 0.5, 0.1666]], "relaxed_in": "r²SCAN", "starting_structure": "a calculated one from the Alexandria database"}, "ground_state": {"method": "r²SCAN", "program": "dft", "energy_above_hull_meV_per_atom": 4, "magnetic_order": "none"}, "notes_on_the_results": {"notes": ["The free electrons' plasma energy is 5.56 eV (5.6 across c and 5.5 along c). The mean ε₁ first rises through zero at 1.41 eV, but with an ε₂ of 17 that is too damped to count as a plasmon. The lowest zero that is sharp, or has little loss, is the plasmon at 15.92 eV.", "Up to 8 eV, the mean ε₂ of the transitions between bands has a local peak of 28 at 2.2 eV. It is already over 1 at 0.3 eV, the lowest energy that is looked at, so no onset is given. A clear window, in which it stays under 1 just above the plasmon, is looked for only where the plasmon lies under 5 eV.", "At 633 nm, depending on the polarisation, it reflects 53% across c and 55% along c, a contrast of 2 points.", "Between 0.5 and 5 eV, a small sphere of it in water absorbs with its most prominent peak at 1.41 eV, where its cross-section for each volume is 8.3 μm² per μm³ and ε is 0.32 + 17i for the polarisation that absorbs most. By 5 eV that cross-section has risen further, to 44. The sphere's plasmon needs ε₁ near −3.5 and a small ε₂.", "From 2.29 eV to 2.38 eV, ε₁ is negative for one polarisation and positive for another. But to count as hyperbolic it has to be larger in size than ε₂ in both, and no such range is 0.05 eV wide. Within that stretch it comes nearest at 2.34 eV, where ε is 1.2 + 29i across c and −1.2 + 27i along c."]}, "run_times": {"this_property": ["r²SCAN single point with independent-particle optics (12 atoms, 288 k-points, 116 bands, k·p interpolation between the k-points): 76 s on 4 vCPUs (AMD EPYC)."]}}